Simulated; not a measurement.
{"formula": "Li3TaSeS3", "space_group": "R3m", "property": "spin–orbit splittings at the band edges", "method": {"name": "r²SCAN with spin–orbit coupling", "program": "dft", "known_error": "In our tests on 11 semiconductors with no atom heavier than tellurium, r²SCAN's split-off energies were typically 5% under the measured ones (in Carrier and Wei, arXiv:cond-mat/0403409), while its gaps are usually too narrow, and its spin splittings have had only one test against measurement (Sakano et al., arXiv:1205.3005)."}, "notes": ["The bands, and so the gap, were made self-consistent with spin–orbit coupling, with no atom moved.", "Coordinates of k are in the reciprocal axes of the conventional cell.", "The remaining notes are on the crystal's structure and ground state.", "The gap in r²SCAN+rVV10 is typically 20 to 30% too narrow, by our tests."], "values": {"r²SCAN_gap_without_the_coupling_eV": 3.34, "r²SCAN_gap_with_the_coupling_eV": 3.28, "valence_top_at": "zone-boundary point k = (0, 1, 0.5)", "conduction_bottom_at": "Γ", "valence_spin_splitting_meV": 0, "valence_spin_splitting_coefficient_α_eV_Å": "under 0.05", "conduction_spin_splitting_meV": 0, "conduction_spin_splitting_coefficient_α_eV_Å": 0.06}, "structure": {"cell": {"a": 8.664, "c": 10.182}, "sites": [["Li", "9b", 0.1638, 0.8362, 0], ["Ta", "3a", 0, 0, 0.1698], ["Se", "3a", 0, 0, 0.4052], ["S", "9b", 0.1913, 0.8087, 0.7601]], "relaxed_in": "r²SCAN+rVV10", "starting_structure": "a calculated one from the Open Quantum Materials Database"}, "ground_state": {"method": "r²SCAN+rVV10", "program": "dft", "energy_above_hull_meV_per_atom": 87, "magnetic_order": "none"}, "notes_on_the_results": {"notes": ["Without the coupling, neither edge is a threefold level that lies clear of the other bands, so no split-off energy is given.", "Spins at the valence edge: the band's two branches lie within 1 meV of each other. Near the zone-boundary point k = (0, 1, 0.5) they have no splitting that is linear in k, or one with a coefficient under 0.05 eV Å. The fit gives about 0.036, which is too small to be resolved here.", "Spins at the conduction edge: the band's two branches lie within 1 meV of each other. Near Γ they part by 2αk, with a linear coefficient α of 0.06 eV Å across [0 0 1] and next to nothing along it. The two branches carry next to no spin. What they have is about 2% of a full spin, and its share on one axis, 50%, doesn't count."]}, "run_times": {"this_property": ["r²SCAN single point, 2 runs (8 atoms): 11 s (54 k-points) and 17 s (196 k-points) on 4 vCPUs (Intel Xeon).", "r²SCAN single point with band energies, 2 runs (8 atoms, 54 k-points): 10 s (bands at 18 k-points) and 15 s (bands at 35 k-points) on 4 vCPUs (Intel Xeon).", "r²SCAN+SOC single point with band energies (8 atoms, 54 k-points, with a search for the band edges over many further k-points): 23 s on 16 vCPUs (Intel Xeon).", "Together these used 9.7 vCPU-minutes."]}}